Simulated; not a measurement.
{"formula": "Sc4Ru2ZnGa", "space_group": "R-3m", "property": "relaxed structure and formation energy", "method": {"name": "r²SCAN", "program": "dft", "known_error": "On alloys and other crystals with few anions or none in our tests, it missed measured formation enthalpies by 0.05 eV per atom and volumes by 1.5% on average. Its competing phases and elements may have used any of our builds. Put on one zero, their energies agreed within 0.13 meV per atom in nine of ten, but about one magnetic run in fifty ended in another state."}, "notes": ["A learned potential took the relaxation's first steps, and DFT finished it. No distortion of lower symmetry was looked for, except any that an order of spins or orbitals brings, so the crystal may be unstable against one.", "The hull is built from a list of measured and predicted phases of these elements, in the same method. Most of those were relaxed by a learned potential and then loosely by DFT, which in a few left the potential's cell as it was.", "In our tests the cohesive energies of 22 transition metals missed by 0.4 eV per atom on average, and a compound carries its elements' errors in proportion.", "The states at the Fermi level are averaged over about 0.1 eV.", "A label such as Sc1 counts that element's sites, in the structure's order.", "Our list of phases has no other structure of this formula, so none was compared."], "values": {"formation_energy_eV_per_atom": -0.581, "energy_above_hull_meV_per_atom": 53, "cohesive_energy_eV_per_atom": 4.71, "band_gap_eV": 0.0, "states_at_fermi_level_per_eV_per_atom": 0.55, "unenhanced_sommerfeld_coefficient_mJ_per_K2_per_mol_of_atoms": 1.29, "density_g_per_cm3": 6.21, "volume_Å3_per_atom": 17.29, "magnetic_order": "none", "dimensions_of_bonding": 3, "is_polar": false, "nearest_neighbours_Å": {"Sc–Zn": 2.8, "Sc–Ru": 2.81, "Sc–Ga": 2.83}, "neighbours": {"Sc1": "1 Zn at 2.80 Å, 4 Ru (3 at 2.81 and 1 at 2.83 Å), 3 Ga at 2.83 Å and 6 Sc (3 at 3.26 and 3 at 3.29 Å)", "Sc2": "4 Ru (1 at 2.81 and 3 at 2.83 Å), 3 Zn at 2.81 Å, 1 Ga at 2.85 Å and 6 Sc (3 at 3.23 and 3 at 3.26 Å)", "Ru": "8 Sc (4 at 2.81 and 4 at 2.83 Å), 3 Ga at 3.25 Å and 3 Zn at 3.27 Å", "Zn": "8 Sc (2 at 2.80 and 6 at 2.81 Å) and 6 Ru at 3.27 Å", "Ga": "8 Sc (6 at 2.83 and 2 at 2.85 Å) and 6 Ru at 3.25 Å"}, "lowest_mixture_of_other_formulas": [{"formula": "Sc2RuGa", "space_group": "P4/mmm", "share_of_atoms": 0.5, "formation_energy_eV_per_atom": -0.706, "structure_is_by_analogy": true}, {"formula": "Sc2RuZn", "space_group": "P4/mmm", "share_of_atoms": 0.5, "formation_energy_eV_per_atom": -0.561, "structure_is_by_analogy": true}], "energy_above_that_mixture_meV_per_atom": 53}, "structure": {"cell": {"a": 4.607, "c": 22.577}, "sites": [["Sc", "6c", 0, 0, 0.1239], ["Sc", "6c", 0, 0, 0.374], ["Ru", "6c", 0, 0, 0.2495], ["Zn", "3a", 0, 0, 0], ["Ga", "3b", 0, 0, 0.5]], "relaxed_in": "r²SCAN", "before_relaxation": {"source": "a calculated one from the Alexandria database", "space_group": "R-3m", "cell": {"a": 4.626, "c": 22.753}, "sites": [["Sc", "6c", 0, 0, 0.1239], ["Sc", "6c", 0, 0, 0.3743], ["Ru", "6c", 0, 0, 0.2495], ["Zn", "3a", 0, 0, 0], ["Ga", "3b", 0, 0, 0.5]]}}, "notes_on_the_results": {"notes": ["The formation energy is relative to hcp Sc (ferromagnetic in r²SCAN, unlike the real metal; the moments lower that metal by about 40 meV per Sc atom), hcp Ru, hcp Zn and α-Ga.", "No lower state came from starting with parallel or opposed spins."]}, "run_times": {"relaxation_and_ground_state": ["The learned potential PET-MAD, first guess at the structure, which DFT may not use (8 atoms): 14 s on 4 vCPUs (AMD EPYC).", "r²SCAN single point, 9 runs: from 7 s (8 atoms, 256 k-points, light settings) to 30 s (16 atoms, 128 k-points, spin-polarised, light settings) on 4 vCPUs (AMD EPYC), summing to 2.6 min.", "r²SCAN single point, 2 runs (16 atoms, 128 k-points, spin-polarised, light settings): 15 to 17 s each on 16 vCPUs (AMD EPYC).", "r²SCAN relaxation (8 atoms, 256 k-points, 5 steps): 16 s on 4 vCPUs (AMD EPYC).", "r²SCAN single point with band energies (8 atoms, 392 k-points, bands at 154 k-points): 23 s on 4 vCPUs (AMD EPYC).", "Together these used 23 vCPU-minutes."]}}